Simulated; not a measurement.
{"formula": "HfTi3Al3", "space_group": "P6_3/m", "property": "Bader charges", "method": {"name": "r²SCAN, with Bader's analysis of the density", "program": "our DFT code", "known_error": "In our tests on over 100 crystals, our DFT code's and VASP's mean charges of an element differed by 0.01 e in the median, and by about 0.3 e at most, in perchlorates, where our DFT code's match a calculation with all the electrons."}, "notes": ["A Bader charge is not an oxidation state: in a salt it's usually smaller, and in an alloy it also counts how the atoms share the space.", "Our own script averages the atoms' charges, and gives any maximum of the density on a bond between two like atoms of a non-metal or metalloid to those atoms.", "Electrons between the atoms, as in an electride, count as an atom's unless the density has a maximum there.", "The values leave out spin–orbit coupling."], "values": {"mean_charges_e": {"Hf": 0.66, "Ti": 0.59, "Al": -0.81}, "mean_basin_volumes_Å3": {"Hf": 18.0, "Ti": 14.3, "Al": 19.3}}, "structure": {"cell": {"a": 7.771, "c": 4.54}, "sites": [["Hf", "2c", "1/3", "2/3", 0.25], ["Ti", "6h", 0.0126, 0.2279, 0.25], ["Al", "6h", 0.4625, 0.3829, 0.25]], "relaxed_in": "r²SCAN", "starting_structure": "a calculated one from the Alexandria database"}, "ground_state": {"method": "r²SCAN", "program": "our DFT code", "energy_above_hull_meV_per_atom": 64, "magnetic_order": "none"}, "run_times": {"this_property": ["Our DFT code, r²SCAN single point with Bader charges (14 atoms, 539 k-points): 27 s on 16 vCPUs (AMD EPYC)."]}}